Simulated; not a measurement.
{"formula": "PaOI", "space_group": "R-3m", "property": "Bader charges", "method": {"name": "r²SCAN+rVV10, with Bader's analysis of the density", "program": "our DFT code", "known_error": "In our tests on over 100 crystals, our DFT code's and VASP's mean charges of an element differed by 0.01 e in the median, and by about 0.3 e at most, in perchlorates, where our DFT code's match a calculation with all the electrons."}, "notes": ["A Bader charge is not an oxidation state: in a salt it's usually smaller, and in an alloy it also counts how the atoms share the space.", "Our own script averages the atoms' charges, and gives any maximum of the density on a bond between two like atoms of a non-metal or metalloid to those atoms.", "The values leave out spin–orbit coupling.", "The remaining notes are on the crystal's structure and ground state.", "Few compounds of Pa have been made, so a missing competing phase is likelier than usual.", "A partly filled 5f shell has several states in r²SCAN, and a calculation can end in one that is up to 0.1 eV per atom above the lowest, with another gap and another ranking of the magnetic orders.", "r²SCAN puts the filled 5f levels of protactinium too high and the empty ones too low, so the real gap may be much wider than r²SCAN's, as it was by 1.5 to 2 eV in our tests of three dioxides.", "r²SCAN+rVV10 can choose the wrong magnetic order, or give one to a crystal that really has none."], "caution": "The crystal's structure or ground state is in some doubt; see the notes after the results.", "values": {"mean_charges_e": {"Pa": 2.0, "O": -1.4, "I": -0.6}, "mean_basin_volumes_Å3": {"Pa": 21.2, "O": 11.8, "I": 40.9}}, "structure": {"cell": {"a": 3.97, "c": 32.462}, "sites": [["Pa", "6c", 0, 0, 0.2082], ["O", "6c", 0, 0, 0.1348], ["I", "6c", 0, 0, 0.3871]], "relaxed_in": "r²SCAN+rVV10", "starting_structure": "a calculated one from the Alexandria database"}, "ground_state": {"method": "r²SCAN+rVV10", "program": "our DFT code", "energy_above_hull_meV_per_atom": 16, "magnetic_order": "antiferromagnetic"}, "notes_on_the_results": {"notes": ["The remaining notes are on the crystal's structure and ground state.", "The ground state's moments on protactinium are the spins alone, without the orbital moments that spin–orbit coupling brings. The real moments on protactinium, and their order, may be quite different, or they may vanish.", "In its magnetic order, a distortion strains the crystal by up to 0.3% and shifts atoms by up to 0.07 Å, which is averaged out in the structure that is given.", "The ground state's band edges weren't searched for again with spin–orbit coupling, so its gap with that may be too wide."]}, "run_times": {"this_property": ["Our DFT code, r²SCAN+rVV10 single point with Bader charges (24 atoms, 400 k-points, spin-polarised): 4.6 min on 16 vCPUs (AMD EPYC)."]}}